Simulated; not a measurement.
{"formula": "CsAuBr3", "space_group": "I4/mmm", "property": "the band gap in LAK, TASK, mTASK or HLE17, semilocal stand-ins for a hybrid", "method": {"name": "a meta-GGA made for gaps, starting from the crystal as relaxed in r²SCAN+rVV10", "program": "VASP 6.6.1", "settings": {"functional": "mTASK"}, "run_in": "mTASK", "in_general": "Each meta-GGA is self-consistent on the ground state's structure and magnetic order, without spin–orbit coupling. In our tests against measured gaps, mean errors for s–p semiconductors and wide-gap insulators were: TASK +0.1 and −0.5 eV, mTASK +0.4 and +0.5, LAK −0.2 and −2.4, HLE17 −0.3 and −1.7, and r²SCAN −0.6 and −2.5. All were low for oxides with empty d shells, and TASK averaged −0.7 in oxides and fluorides. VASP gives the levels, and our own scripts find the band edges. Any check in GPAW calls Libxc through a wrapper of our own for LAK and HLE17, and makes some of its PAW files afresh."}, "structure": {"cell": {"a": 7.677, "c": 11.26}, "sites": [["Cs", "4d", 0, 0.5, 0.25], ["Au", "2a", 0, 0, 0], ["Au", "2b", 0, 0, 0.5], ["Br", "4e", 0, 0, 0.2174], ["Br", "8h", 0.2704, 0.2704, 0]], "relaxed_in": "r²SCAN+rVV10", "starting_structure": "a calculated one from the Materials Project"}, "values": {"band_gap_in_mTASK_in_eV": 0.53, "excess_of_the_least_direct_gap_over_the_band_gap_in_mTASK_in_eV": 0.04}, "notes_on_the_results": {"notes": ["Band gap in mTASK, by VASP, on the structure that r²SCAN+rVV10 gave: 0.53 eV, indirect, from a point near k = (0.42, 0, 0.02) to a point near k = (0.49, 0, 0.08). At their nearest, the two edges' k-points lie 0.07 Å⁻¹ apart. The least direct gap is 0.56 eV, at a point near k = (0.46, 0, 0.03). Here k is in the reciprocal axes of the conventional cell.", "Band gap in r²SCAN+rVV10 itself, by our DFT code in the ground state: 0.42 eV, indirect, from a point near k = (0.4, 0, 0) to a point near k = (0.49, 0, 0.08)."]}, "run_times": {"this_calculation": ["VASP, mTASK ground state and band-edge search (10 atoms, 75 k-points): 6.5 min on 16 vCPUs (Intel Xeon)."]}}